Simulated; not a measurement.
{"formula": "C16H14CoN2O5", "space_group": "P-1", "property": "effective masses", "method": {"name": "r²SCAN+rVV10 without spin–orbit coupling or phonons, as the bare bands' conductivity masses, averaged over each edge's carriers at 300 K", "program": "The DFT code and BoltzTraP2 26.3.1"}, "notes": ["A carrier's mass is the harmonic mean over directions.", "The distance to the next band is the least at one k-point, among the states within 0.1 eV of the edge.", "The moments are held in their order, which a real crystal may have lost at 300 K. Another order, even of nearly the same energy, can halve or double a heavy mass.", "Values are capped at 50 mₑ. A heavier mass is only rough, and the interpolation's noise can make it far too light.", "Coordinates of k are in the reciprocal axes of the conventional cell.", "The remaining notes are on the crystal's structure and ground state.", "Without a U, the gap in r²SCAN+rVV10 of a compound with moments on an open d shell can be several times too narrow.", "r²SCAN+rVV10 can choose the wrong magnetic order, or give one to a crystal that really has none."], "caution": "Some of these results are doubtful; see the notes after them.", "values": {"electron_mass_mₑ": 8.3, "electron_masses_by_direction_mₑ": {"along a": 2.9, "at 9° from the normal to the ab plane": "over 50", "at 2° from the normal to the ac plane": "over 50"}, "electron_density_of_states_mass_mₑ": 8.6, "effective_density_of_conduction_states_at_300_K_per_cm3": 6.3e+20, "conduction_bottom_at": "zone-boundary point k = (0, 0.5, 0)", "distance_to_the_next_conduction_band_of_its_spin_eV": 0.03, "hole_mass_mₑ": "over 50", "hole_masses_by_direction_mₑ": {"at 2° from a": "over 50", "at 12° from the normal to the ac plane": "over 50", "normal to the ab plane": "over 50"}, "hole_density_of_states_mass_mₑ": 23, "effective_density_of_valence_states_at_300_K_per_cm3": 2.7e+21, "valence_top_at": "zone-boundary point k = (0, 0, 0.5)", "distance_to_the_next_valence_band_of_its_spin_eV": 0.01}, "structure": {"cell": {"a": 7.391, "b": 10.174, "c": 10.158, "alpha": 97.11, "beta": 106.31, "gamma": 100.75}, "sites": [["N", "2i", 0.0169, 0.3139, 0.1402], ["N", "2i", 0.3935, 0.3935, 0.2798], ["H", "2i", 0.0176, 0.238, 0.801], ["H", "2i", 0.0875, 0.0955, 0.589], ["H", "2i", 0.1762, 0.0991, 0.9536], ["H", "2i", 0.1688, 0.4094, 0.5323], ["H", "2i", 0.2043, 0.8756, 0.5368], ["H", "2i", 0.2257, 0.8381, 0.9655], ["H", "2i", 0.2612, 0.1265, 0.756], ["H", "2i", 0.3098, 0.4292, 0.9316], ["H", "2i", 0.3272, 0.8352, 0.3346], ["H", "2i", 0.3612, 0.0274, 0.5395], ["H", "2i", 0.3434, 0.6521, 0.6401], ["H", "2i", 0.3875, 0.1146, 0.0589], ["H", "2i", 0.3529, 0.2303, 0.5535], ["H", "2i", 0.4453, 0.6823, 0.0147], ["Co", "2i", 0.2172, 0.1979, 0.2123], ["C", "2i", 0.0218, 0.4533, 0.8343], ["C", "2i", 0.028, 0.9535, 0.7146], ["C", "2i", 0.0687, 0.6872, 0.2201], ["C", "2i", 0.0908, 0.4491, 0.1877], ["C", "2i", 0.1709, 0.0467, 0.6677], ["C", "2i", 0.1701, 0.7291, 0.9304], ["C", "2i", 0.2196, 0.5018, 0.9109], ["C", "2i", 0.2606, 0.7279, 0.2944], ["C", "2i", 0.2929, 0.4919, 0.2631], ["C", "2i", 0.2935, 0.6397, 0.9581], ["C", "2i", 0.295, 0.9706, 0.6054], ["C", "2i", 0.3216, 0.4347, 0.5913], ["C", "2i", 0.3781, 0.6312, 0.3181], ["C", "2i", 0.4184, 0.57, 0.6508], ["C", "2i", 0.4236, 0.3342, 0.605], ["C", "2i", 0.451, 0.9318, 0.7161], ["O", "2i", 0.0079, 0.0082, 0.1729], ["O", "2i", 0.0613, 0.1618, 0.3591], ["O", "2i", 0.2843, 0.1652, 0.0262], ["O", "2i", 0.4226, 0.1147, 0.3265], ["O", "2i", 0.4452, 0.9454, 0.8388]], "relaxed_in": "r²SCAN+rVV10", "starting_structure": "a measured one from the Crystallography Open Database"}, "ground_state": {"method": "r²SCAN+rVV10", "program": "dft", "energy_above_hull_meV_per_atom": 154, "magnetic_order": "antiferromagnetic", "kind_of_order_is_decided_in_this_method": false}, "notes_on_the_results": {"notes": ["Electrons, whose edge lies at the zone-boundary point k = (0, 0.5, 0): 2.86 mₑ along a, 100 at 9° from the normal to the ab plane and 370 at 2° from the normal to the ac plane, with a harmonic mean of 8.27. Their density-of-states mass, with all bands and valleys, is 8.55 mₑ. At the edge's own wavevector, the next band of its spin lies 0.12 eV higher. Among the states within 0.1 eV of the edge, that vertical distance falls to about 0.03 eV.", "The valence band comes within 0.02 eV of its top at the zone-boundary point k = (0, 0.5, 0) too.", "Holes, whose edge lies at the zone-boundary point k = (0, 0, 0.5): 130 mₑ at 2° from a, 730 at 12° from the normal to the ac plane and 7000 normal to the ab plane, with a harmonic mean of 320. Their band comes within 0.02 eV of that edge at the zone-boundary point k = (0, 0.5, 0), where the gap counts as direct. Their density-of-states mass, with all bands and valleys, is 22.7 mₑ. At the edge's own wavevector, the next band of its spin lies 0.04 eV lower. Among the states within 0.1 eV of the edge, that vertical distance falls to about 0.01 eV.", "HSE06 puts the conduction bottom near k = (0, 0.5, −0.25), so the electrons' masses may differ from these.", "HSE06 puts the valence top near k = (0, 0.5, −0.25), so the holes' masses may differ from these.", "The gap of these bands, 1.60 eV, is well under HSE06's, 3.23, but HSE06 can overstate the gaps of such compounds, so either may be the nearer.", "The remaining notes are on the crystal's structure and ground state.", "Its volume ends 6% smaller than in the measured structure from which it began. The calculation leaves out thermal and zero-point expansion.", "The magnetic order is undecided, since the lowest states are too close to rank with confidence."], "on_the_method": {"known_error": "We have no test on magnets or on bands as narrow as its electrons' and holes', whose masses depend strongly on the functional, and whose real carriers often hop as small polarons."}}, "run_times": {"this_property": ["r²SCAN+rVV10 single point with band energies, 5 runs (76 atoms, 60 k-points, spin-polarised): from 3.1 min (bands at 2 k-points) to 9.6 min (bands at 320 k-points) on 16 vCPUs (AMD EPYC), summing to 33 min.", "BoltzTraP2, band interpolation and Boltzmann transport (76 atoms, 16 bands, 282 irreducible k-points): 5 s on 4 vCPUs (Intel Xeon).", "Together these used 8.9 vCPU-hours."]}}